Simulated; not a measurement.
{"property": "adsorption energy", "adsorbate": "CF3CH2OH", "adsorbate_name": "2,2,2-trifluoroethanol", "adsorbate_formula": "C2H3F3O", "surface": "α-cristobalite SiO₂(101) with 4.9 single silanols per nm²", "series": ["Adsorption of water and the alcohols, ROH, on α-cristobalite SiO₂(101) with 4.9 single silanols per nm², changing the group R", "Adsorption of CF3CH2OH on the metals, nitrides and oxides that meet in selective deposition, changing the surface"], "definition": "The energy of the slab with one adsorbate, less those of the relaxed clean slab and the free adsorbate, so that a negative one means binding. It has no zero-point, thermal or spin–orbit term.", "method": "Plane-wave PAW DFT, with a dipole correction and Gaussian smearing of 0.01 eV, extrapolated to none. r²SCAN+rVV10 relaxed the slabs at a cutoff of 570 eV with the Γ point. rev-vdW-DF2, RPBE-D3, HSE06-D3 and ωB97M-V are self-consistent single points on those structures, at 510 eV (570 for ωB97M-V). D3 is the dftd3 library's, with zero damping for RPBE and Becke–Johnson damping for HSE06. The free adsorbate is in a box, at Γ, relaxed from a conformer that the learned potential OrbMol chose. The DFT code's cutoffs are the middle of a smooth edge, and its single points have its search for lower electronic states. The slab's runs have no spin, and that with the adsorbate was tested for a magnetic state.", "slab": "The slab was cut from the bulk crystal, with two sheets of tetrahedra. Its lowest layers are held at the bulk's places, and their cut bonds are capped with H. Its top was annealed with the learned potential PET-MAD-S 1.6, and r²SCAN+rVV10 then chose among several forms. Its cell has 64 O, 32 Si and 16 H, and one adsorbate on one side, which is 0.61 per nm².", "search": "The learned potential PET-MAD with D3 and another learned potential proposed poses from 240 starts and 48 further moves. DFT took a few steps in 10 trials, and went on to relax 5. The search was for the whole molecule, and didn't look for its reactions, whose products may lie much lower. Starts were put in contact, so a barrier may lie between the gas and a structure here.", "known_errors": "Against 14 measured energies of small molecules on hydroxylated silica, r²SCAN+rVV10 failed our check. It missed them by 0.51 eV on average (95% of their mean), mostly binding too strongly, and changes between like cases by 0.30 eV (326%). The other methods' errors in the energies were 83% in rev-vdW-DF2, 78% in RPBE-D3, 101% in HSE06-D3 and 93% in ωB97M-V. All but one of those cases set a powder against the best site of a small patch of glass, which has deep hollows and strained Si. They leave out additions across a Si–O bond, by a rule made after the first results. On quartz, the one crystal, r²SCAN+rVV10's error was 5%. None of those adsorbates had F. In 76 adsorptions of molecules on silicon and, less often, its oxide and nitride, mostly weak ones, the mean differences from our values corrected to CCSD(T) were 8% (0.05 eV) for r²SCAN+rVV10, 10% for rev-vdW-DF2, 12% for ωB97M-V, 15% for RPBE-D3 and 17% for HSE06-D3. In 70 random cases, two searches that were at least as thorough as this one differed by over 0.05 eV in five (by up to 1.2 eV, or about 50%), and in a sixth only one of them found a minimum with the molecule whole. So a lower structure is missed in a few per cent or more. In 25 cases, 1.3 to 2 times the area moved the energy by 0.02 eV on average (1%), and 0.19 at most. In 27 cases on nine crystalline faces, a slab half as thick again moved it by 0.01 eV on average (1%) and 0.08 at most, but on rutile TiO₂(110) the thickness moved it by up to 0.3 eV (12%).", "adsorption_energy_eV": {"r²SCAN+rVV10": -0.75, "rev-vdW-DF2": -0.68, "RPBE-D3": -0.57, "HSE06-D3": -0.71, "ωB97M-V": -0.69}, "agreement": "The 5 functionals agree on the sign. They span 0.18 eV, or 24% of r²SCAN+rVV10's value.", "log10_of_the_desorption_rate_per_s": {"about": "Only an estimate, which takes the binding energy for the barrier. Its prefactor of 1e16 per second is assumed, and could be off by two or three powers of ten. Each 0.1 eV of error in the energy is about another, and r²SCAN+rVV10 mostly binds too strongly, so the true rate is probably higher, and may lie outside the range. A reaction may come first.", "150 °C": {"r²SCAN+rVV10": 7, "range_over_the_functionals": [7, 9]}, "300 °C": {"r²SCAN+rVV10": 9, "range_over_the_functionals": [9, 11]}}, "in_r²SCAN+rVV10": {"geometry": {"about": "A bond here is a distance within 0.4 Å of the sum of two covalent radii, or 0.3 Å with H.", "binding": "No atom of it is within bonding distance of the surface. It donates 1 hydrogen bond and accepts 2 hydrogen bonds.", "hydrogen_bonds_ang": [{"adsorbate O–H···O": 1.73}, {"surface O–H···O": 1.84}, {"surface O–H···O": 1.9}], "height_of_its_lowest_O_over_the_outermost_O_ang": 0.99, "its_most_changed_bonds_free_and_adsorbed_ang": {"O–H": [[0.962, 0.985]], "C–F": [[1.353, 1.339], [1.339, 1.343], [1.345, 1.348]], "C–O": [[1.404, 1.414]]}, "largest_move_in_the_slab_but_for_H_ang": {"O": 0.46}, "shortest_distance_to_its_periodic_images_ang": 9.67}, "parts_of_the_energy_eV": {"straining_the_slab": 0.24, "straining_the_adsorbate": 0.03, "joining_the_two_in_those_shapes": -1.02}, "rVV10's_term_within_the_whole_eV": -0.15, "bader_charges_e": {"net_on_the_adsorbate's_atoms": 0.0, "at_its_closest_bonds_before_and_after": {"adsorbate H (which had bonds to 1 O)": [0.58, 0.64], "surface O (which had bonds to 1 H and 1 Si)": [-1.46, -1.45], "surface H (which had bonds to 1 O)": [0.62, 0.64], "adsorbate O (which had bonds to 1 C and 1 H)": [-1.11, -1.19]}}, "dipole_of_the_free_adsorbate_debye": 1.73, "shift_of_the_vacuum_level_on_adsorption_eV": -0.08, "other_relaxed_structures": [{"binding": "No atom of it is within bonding distance of the surface. It donates 1 hydrogen bond and accepts 1 hydrogen bond.", "energy_from_the_same_zero_eV": -0.73}, {"binding": "No atom of it is within bonding distance of the surface. It accepts 1 hydrogen bond.", "energy_from_the_same_zero_eV": -0.54}], "structure": {"about": "In Å, from the slab's nearest atom, with z along the outward normal.", "cell_ang": [[12.857, 0.0, 0.0], [-2.052, 12.692, 0.0], [0.0, 0.0, 29.0]], "adsorbate": ["O -1.74 1.61 1.31", "C -1.74 1.13 2.64", "C -0.47 1.54 3.36", "F 0.63 1.08 2.73", "F -0.35 2.88 3.44", "F -0.46 1.05 4.61", "H -1.18 1.01 0.77", "H -1.81 0.04 2.67", "H -2.58 1.56 3.17"], "nearest_atoms_of_the_slab": ["O 0.00 0.00 0.00", "H -3.09 2.62 0.57", "H -0.69 3.10 0.76", "H 0.88 0.19 0.35", "O -3.63 3.17 -0.02", "O 0.01 3.68 0.43", "O -2.96 1.17 -1.61", "Si -0.09 -0.61 -1.52", "O -1.62 -1.01 -1.80", "Si -3.81 2.55 -1.51", "Si -3.10 -0.39 -2.01", "O 0.45 0.49 -2.57", "O 3.38 0.29 0.28"]}}, "orbital_levels_from_the_vacuum_eV": {"about": "A thin slab's edges differ from a thick crystal's, and may be those of either face. An empty level within 1.2 eV of the vacuum is left out.", "r²SCAN+rVV10": {"clean_slab_over_the_whole_zone": {"highest_filled": -8.31, "lowest_empty": -1.59}, "free_adsorbate": {"highest_filled": -7.51}, "with_the_adsorbate_on_the_mesh": {"highest_filled": -8.1, "lowest_empty": -1.5, "shares_of_those_on_the_adsorbate": [0.04, 0.06]}}, "HSE06": {"clean_slab_over_the_whole_zone": {"highest_filled": -9.17, "lowest_empty": -1.4}, "free_adsorbate": {"highest_filled": -8.51}, "with_the_adsorbate_on_the_mesh": {"highest_filled": -9.01, "lowest_empty": -1.32, "shares_of_those_on_the_adsorbate": [0.02, 0.1]}}}, "runs_below": "They are those on the slab with its adsorbate, and any that ran out of memory. The references' had like inputs, and are left out with their warnings. The first steps were stopped after six on purpose, which the DFT code can call a failure.", "run_times": ["relaxations with a learned potential, and not DFT (121 atoms): 35 s on one shared H100.", "search for poses with the learned potential PET-MAD-S 1.6.0 and D3 (121 atoms): 1,635 s on 16 vCPUs (AMD EPYC).", "r²SCAN+rVV10 first steps from several poses in the DFT code, 3 runs (121 atoms): 212 to 510 s each on 8 vCPUs (AMD EPYC).", "r²SCAN+rVV10 relaxation, 5 runs (121 atoms): 101 to 388 s each on 8 vCPUs (AMD EPYC).", "r²SCAN+rVV10 single point, 3 runs (121 atoms): 135 to 341 s each on 8 vCPUs (AMD EPYC, Intel Xeon).", "rev-vdW-DF2 and RPBE single points (121 atoms): 59 s on 8 vCPUs (AMD EPYC).", "HSE06 single point (121 atoms): 14 s on one H200.", "ωB97M-V single point (121 atoms): 25 s on one H200."]}